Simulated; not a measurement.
{"material": "HfO2 with Y on 6.25% of the cation sites and compensating vacancies on 1.56% of the O sites, as a (001) film at -2% biaxial strain", "series": ["Fluorite oxides with 2 Y on cation sites and 1 anion vacancy, in a cell of 32 formula units, as a (001) film at -2% strain: the host changes", "HfO2 with 2 X on cation sites and 1 anion vacancy, in a cell of 32 formula units, as a (001) film at -2% strain: the element X changes", "HfO2 with 2 Y on cation sites and 1 anion vacancy, in a cell of 32 formula units, as a (001) film: the strain changes", "HfO2 with 2n Y on cation sites and n anion vacancies, in a cell of 32 formula units, as a (001) film at -2% strain: the number n changes"], "method": "Plane-wave PAW DFT in our DFT code, with static nuclei, in a neutral periodic cell of 32 formula units, Hf30Y2O63. Structures were searched with the learned potential PET-MAD, which also proposed the steps, and relaxed on r²SCAN+rVV10's forces at the k-point (¼, ¼, ¼). Values in r²SCAN, PBEsol and LDA are each relaxed again in that functional, on its own lattice, and HSE06's are single points on the r²SCAN+rVV10 structures. Energies, gaps and charges are taken on four k-points that include Γ, after a search for lower electronic states, which also tries spin in the main method, and in the others if the gap is narrow. A gap is between the last filled and the first empty level there, a defect's included. The smooth cutoff is centred at 570 eV, or 510 eV in HSE06. The film is a bulk cell with no surfaces, whose plane is held at this strain from the same composition's stress-free polar phase (positive is tensile). It can stretch and shear out of that plane. The polar phase's long axis is a, its polar and spacer layers alternate along b, and its polar axis is c. Space groups are those of the pure oxides. Each phase was tested for a plateau by relaxing its atoms further, towards 0.001 eV/Å, and then its cell if they moved, and any fall of over 0.5 meV per formula unit was kept. The cations are in one fixed quasi-random arrangement. Coordinations are Hoppe's effective ones, with their weighted bond lengths. PET-MAD tried each compensating vacancy or guest anion on each site in turn, separately in each stress-free phase. The search for the tetragonal phase leans against forms in which Hf and Zr lose their eighth bond, and of two searches for a sevenfold phase, one that keeps it whole is preferred to one that half collapses. Each rival phase is clamped to the same plane, in the lowest of the orientations that fit it best. The polar phase has the film's named orientation, and is listed again in its own lowest one, which is the fair match for its rivals. Lattices are in the first one's axes. The orientations that are tried follow the pure phase's shape and symmetry, so with dopants or vacancies an untried one can lie lower. The other methods keep the main one's orientations, which needn't be their lowest, as the functionals differ in how far they favour a denser one. A phase that wasn't found may last in an orientation that fits less well. Two cells' levels are lined up by the mean electrostatic potential at their O atoms. There is no vibrational, surface or interface energy.", "known_errors": ["The checks against measurements give mean differences, for r²SCAN+rVV10 unless another method is named. Our marks were set beforehand. A value's is in brackets, and changes between compositions or stresses have to be within 50% of their size, with 80% going the right way.", "The polar phase's lattice constants, against measured ones of HfO2 with Ce, Y or Zr and of ZrO2: 0.6% off on 16 values (mark 1%). This met our marks.", "The HSE06 gap, against a film of Hf0.5Zr0.5O2: 6% too high on 1 value (mark 10%). This met our marks.", "The tetragonal phase's energy over the monoclinic's at 0 K, against the heats of that change in hot HfO2 and ZrO2: 28% too high on 2 values (mark 30%); the change is 98% off. This missed our marks.", "Whether the dopants with which one lab found a high remanent polarisation (Y, La, Sr, Ba, Nd, Sm and Er) favour polar over monoclinic HfO2, at 6.25%, more than those with a low one (Al, Ga, In, Mg, Co and Ni): 42 of 42 pairs go the right way. This met our marks. The order within either group wasn't tested.", "Which way HfO2's phases move with more Y, Sr, Ba, Mg or Ce, against experiment: 5 of 6 go the right way. This met our marks. The wrong one is Mg's.", "Other dopants weren't checked, nor the effects of vacancies or strain.", "VASP's r²SCAN+rVV10 differs by 6% on 23 energies (of 36 meV per formula unit on average).", "In undoped crystals, on 33 energies (of 47 meV per formula unit on average), the differences from the RPA are 6% for r²SCAN+rVV10, 33% for r²SCAN, 13% for PBEsol, 35% for LDA and 50% for HSE06.", "A doped cell's stress-free phases are searched twice, the second time harder. So a lower form may remain.", "Another quasi-random arrangement of the dopants changed 84 energies between phases by 24% on average, and 28 meV per formula unit at most."], "doubts": ["Some of these results are doubtful; see the notes after them."], "energy_over_the_polar_phase_meV_per_formula_unit": {"monoclinic (P2₁/c)": {"r²SCAN+rVV10": -22.3, "r²SCAN": -37.5, "PBEsol": -36.9, "LDA": -25.3, "HSE06": -42.2, "methods_agree_on_the_sign": "yes"}, "antipolar orthorhombic (Pbca)": {"r²SCAN+rVV10": -42.6, "r²SCAN": -38.6, "PBEsol": -37.3, "LDA": -38.7, "HSE06": -46.3, "methods_agree_on_the_sign": "yes"}, "tetragonal (P4₂/nmc)": {"r²SCAN+rVV10": 33.8, "r²SCAN": 39.7, "PBEsol": 29.7, "LDA": 15.8, "HSE06": 27.7, "methods_agree_on_the_sign": "yes"}, "non-polar orthorhombic (Pbcn)": {"r²SCAN+rVV10": 55.7, "r²SCAN": 15.7, "PBEsol": 53.3, "HSE06": -8.9, "methods_agree_on_the_sign": "no among these, but there is no value in LDA"}, "best-oriented polar": {"r²SCAN+rVV10": -24.8, "r²SCAN": -23.8, "PBEsol": -23.8, "LDA": -25.2, "HSE06": -33.8, "methods_agree_on_the_sign": "yes"}}, "lowest_of_these": {"r²SCAN+rVV10": "antipolar", "r²SCAN": "antipolar or monoclinic (within 2 meV)", "PBEsol": "antipolar or monoclinic (within 2 meV)", "LDA": "antipolar", "HSE06": "antipolar"}, "changes": {"from": "HfO2 with Y on 6.25% of the cation sites and compensating vacancies on 1.56% of the O sites, as a (001) film at 0% biaxial strain", "the monoclinic (P2₁/c) phase's energy over that of the polar phase in the film's named orientation, in meV per formula unit": {"r²SCAN+rVV10": 5.1, "r²SCAN": 3.8, "PBEsol": 5.9, "LDA": 7.2, "HSE06": 4.8, "methods_agree_on_the_sign": "yes"}, "the antipolar orthorhombic (Pbca) phase's energy over that of the polar phase in the film's named orientation, in meV per formula unit": {"r²SCAN+rVV10": -28.0, "r²SCAN": -26.7, "PBEsol": -26.8, "LDA": -28.4, "HSE06": -36.1, "methods_agree_on_the_sign": "yes"}, "the tetragonal (P4₂/nmc) phase's energy over that of the polar phase in the film's named orientation, in meV per formula unit": {"methods_agree_on_the_sign": "yes", "note": "In the other case the tetragonal cell has lost many of its eighth bonds."}, "the best-oriented polar phase's energy over that of the polar phase in the film's named orientation, in meV per formula unit": {"r²SCAN+rVV10": -24.8, "r²SCAN": -23.8, "PBEsol": -23.8, "LDA": -25.2, "HSE06": -33.8, "methods_agree_on_the_sign": "yes"}, "the polar phase's gap, in eV": {"r²SCAN+rVV10": -0.02, "r²SCAN": -0.01, "PBEsol": -0.02, "LDA": -0.03, "HSE06": -0.02, "methods_agree_on_the_sign": "too close to tell"}, "the polar phase's last filled and first empty levels, in eV": {"HSE06": [0.06, 0.04]}}, "phases": {"polar orthorhombic (Pca2₁)": {"search": "PET-MAD relaxed 17 starts, of which 17 kept this phase, and r²SCAN+rVV10 refined 1.", "r²SCAN+rVV10": {"a_b_c_A": [5.14, 4.934, 5.141], "angles_deg": [89.7, 89.9, 90.0], "volume_per_cation_site_A3": 32.59, "by_element": {"Y": {"coordination": 6.3, "bond_A": 2.237, "bader_charge_e": 2.23}, "Hf": {"coordination": 6.7, "bond_A": 2.114, "bader_charge_e": 2.72}, "O": {"coordination": 3.4, "bond_A": 2.117, "bader_charge_e": -1.37}}, "mean_anion_shifts_from_fluorite_A": {"tetragonal_along_a": 0.33, "polar_along_c": 0.284, "antipolar_along_c": 0.284}, "mean_stress_in_the_plane_GPa": -10.0, "rms_shift_from_the_pure_phase_A": 0.1}, "r²SCAN": {"a_b_c_A": [5.156, 4.945, 5.155], "angles_deg": [89.7, 89.9, 90.0]}, "PBEsol": {"a_b_c_A": [5.136, 4.932, 5.141], "angles_deg": [89.7, 89.9, 90.0]}, "LDA": {"a_b_c_A": [5.09, 4.893, 5.1], "angles_deg": [89.6, 89.9, 90.0]}, "gap_eV": {"r²SCAN+rVV10": 3.8, "r²SCAN": 3.9, "PBEsol": 3.4, "LDA": 3.35, "HSE06": 4.92}, "lowest_sites_found": [{"what": "anion vacancy", "bonded_sites": ["Hf", "Hf", "Y"], "nearest_dopant_A": 2.0}]}, "monoclinic (P2₁/c)": {"search": "PET-MAD relaxed 20 starts, of which 20 kept this phase, and r²SCAN+rVV10 refined 4.", "r²SCAN+rVV10": {"a_b_c_A": [5.14, 4.934, 5.347], "angles_deg": [97.9, 90.0, 90.0], "volume_per_cation_site_A3": 33.57, "by_element": {"Y": {"coordination": 6.2, "bond_A": 2.216, "bader_charge_e": 2.22}, "Hf": {"coordination": 6.6, "bond_A": 2.106, "bader_charge_e": 2.71}, "O": {"coordination": 3.4, "bond_A": 2.111, "bader_charge_e": -1.36}}, "mean_stress_in_the_plane_GPa": -9.9}, "r²SCAN": {"a_b_c_A": [5.156, 4.945, 5.378], "angles_deg": [98.0, 90.0, 90.0]}, "PBEsol": {"a_b_c_A": [5.136, 4.932, 5.363], "angles_deg": [98.2, 90.0, 90.0]}, "LDA": {"a_b_c_A": [5.09, 4.893, 5.307], "angles_deg": [98.2, 90.0, 90.0]}, "gap_eV": {"r²SCAN+rVV10": 4.01, "r²SCAN": 4.09, "PBEsol": 3.58, "LDA": 3.5, "HSE06": 5.14}, "last_filled_and_first_empty_levels'_shifts_from_the_polar_phase_eV": {"HSE06": [-0.12, 0.1]}, "lowest_sites_found": [{"what": "anion vacancy", "bonded_sites": ["Hf", "Hf", "Y"], "nearest_dopant_A": 2.0}]}, "antipolar orthorhombic (Pbca)": {"search": "PET-MAD relaxed 18 starts, of which 18 kept this phase, and r²SCAN+rVV10 refined 1.", "r²SCAN+rVV10": {"a_b_c_A": [5.14, 4.934, 5.249], "angles_deg": [90.0, 90.4, 90.0], "volume_per_cation_site_A3": 33.27, "by_element": {"Y": {"coordination": 6.9, "bond_A": 2.284, "bader_charge_e": 2.25}, "Hf": {"coordination": 6.6, "bond_A": 2.126, "bader_charge_e": 2.72}, "O": {"coordination": 3.4, "bond_A": 2.131, "bader_charge_e": -1.37}}, "mean_stress_in_the_plane_GPa": -0.4}, "r²SCAN": {"a_b_c_A": [5.156, 4.945, 5.26], "angles_deg": [90.0, 90.4, 90.0]}, "PBEsol": {"a_b_c_A": [5.136, 4.932, 5.247], "angles_deg": [90.0, 90.4, 90.0]}, "LDA": {"a_b_c_A": [5.09, 4.893, 5.204], "angles_deg": [90.0, 90.4, 90.0]}, "gap_eV": {"r²SCAN+rVV10": 4.37, "r²SCAN": 4.44, "PBEsol": 3.87, "LDA": 3.82, "HSE06": 5.47}, "last_filled_and_first_empty_levels'_shifts_from_the_polar_phase_eV": {"HSE06": [-0.16, 0.39]}, "lowest_sites_found": [{"what": "anion vacancy", "bonded_sites": ["Hf", "Hf", "Hf", "Hf"], "nearest_dopant_A": 4.1}]}, "tetragonal (P4₂/nmc)": {"search": "PET-MAD relaxed 19 starts, of which 18 kept this phase, and r²SCAN+rVV10 refined 4.", "r²SCAN+rVV10": {"a_b_c_A": [5.14, 4.934, 5.113], "angles_deg": [90.5, 89.9, 90.0], "volume_per_cation_site_A3": 32.41, "by_element": {"Y": {"coordination": 7.8, "bond_A": 2.299, "bader_charge_e": 2.26}, "Hf": {"coordination": 6.8, "bond_A": 2.132, "bader_charge_e": 2.73}, "O": {"coordination": 3.5, "bond_A": 2.142, "bader_charge_e": -1.37}}, "mean_stress_in_the_plane_GPa": -7.6, "rms_shift_from_the_pure_phase_A": 0.14, "share_of_Hf_and_Zr_with_eight_bonds_of_those_that_vacancies_allow": 0.99}, "r²SCAN": {"a_b_c_A": [5.156, 4.945, 5.127], "angles_deg": [90.6, 89.8, 90.0]}, "PBEsol": {"a_b_c_A": [5.136, 4.932, 5.11], "angles_deg": [90.5, 89.9, 90.0]}, "LDA": {"a_b_c_A": [5.09, 4.893, 5.065], "angles_deg": [90.4, 90.0, 90.0]}, "gap_eV": {"r²SCAN+rVV10": 4.83, "r²SCAN": 4.9, "PBEsol": 4.24, "LDA": 4.16, "HSE06": 6.0}, "last_filled_and_first_empty_levels'_shifts_from_the_polar_phase_eV": {"HSE06": [-0.05, 1.03]}, "lowest_sites_found": [{"what": "anion vacancy", "bonded_sites": ["Hf", "Hf", "Hf", "Hf"], "nearest_dopant_A": 4.0}]}, "non-polar orthorhombic (Pbcn)": {"search": "PET-MAD relaxed 17 starts, of which 17 kept this phase, and r²SCAN+rVV10 refined 1.", "r²SCAN+rVV10": {"a_b_c_A": [5.14, 4.934, 5.68], "angles_deg": [90.1, 89.8, 90.0], "volume_per_cation_site_A3": 36.01, "by_element": {"Y": {"coordination": 5.5, "bond_A": 2.221, "bader_charge_e": 2.25}, "Hf": {"bond_A": 2.072, "bader_charge_e": 2.73}, "O": {"coordination": 2.9, "bond_A": 2.078, "bader_charge_e": -1.37}}, "mean_stress_in_the_plane_GPa": -3.2}, "r²SCAN": {"a_b_c_A": [5.156, 4.945, 5.736]}, "PBEsol": {"a_b_c_A": [5.136, 4.932, 5.696], "angles_deg": [90.1, 89.7, 90.0]}, "gap_eV": {"r²SCAN+rVV10": 3.88, "r²SCAN": 3.9, "PBEsol": 3.53, "HSE06": 4.99}, "last_filled_and_first_empty_levels'_shifts_from_the_polar_phase_eV": {"HSE06": [-0.33, -0.26]}, "lowest_sites_found": [{"what": "anion vacancy", "bonded_sites": ["Hf", "Hf", "Y"], "nearest_dopant_A": 2.0}]}, "best-oriented polar": {"search": "PET-MAD relaxed 18 starts, of which 18 kept this phase, and r²SCAN+rVV10 refined 1.", "r²SCAN+rVV10": {"a_b_c_A": [5.14, 4.934, 5.267], "angles_deg": [90.1, 89.9, 90.0], "volume_per_cation_site_A3": 33.39, "by_element": {"Y": {"coordination": 6.3, "bond_A": 2.252, "bader_charge_e": 2.23}, "Hf": {"coordination": 6.7, "bond_A": 2.127, "bader_charge_e": 2.73}, "O": {"coordination": 3.4, "bond_A": 2.13, "bader_charge_e": -1.37}}, "mean_stress_in_the_plane_GPa": -1.1}, "r²SCAN": {"a_b_c_A": [5.156, 4.945, 5.282], "angles_deg": [90.1, 89.9, 90.0]}, "PBEsol": {"a_b_c_A": [5.136, 4.932, 5.263], "angles_deg": [90.2, 89.9, 90.0]}, "LDA": {"a_b_c_A": [5.09, 4.893, 5.217], "angles_deg": [90.2, 89.9, 90.0]}, "gap_eV": {"r²SCAN+rVV10": 3.86, "r²SCAN": 3.94, "PBEsol": 3.46, "LDA": 3.41, "HSE06": 4.98}, "last_filled_and_first_empty_levels'_shifts_from_the_polar_phase_eV": {"HSE06": [-0.08, -0.03]}}}, "r²SCAN+rVV10_structure_of_the_polar_phase": {"cell_A": [[10.279, 0.0, 0.0], [0.0, 9.867, 0.0], [0.014, 0.06, 10.283]], "fractional_positions": {"Y": "0.0126 0.0045 0.0042; 0.2361 0.5104 0.2580", "Hf": "0.0165 0.0102 0.4982; 0.9816 0.2434 0.2499; 0.9806 0.2405 0.7500; 0.0169 0.5105 0.0004; 0.0151 0.5113 0.5030; 0.9842 0.7404 0.2500; 0.9815 0.7390 0.7490; 0.2352 0.0151 0.2535; 0.2310 0.0066 0.7464; 0.2604 0.2320 0.9825; 0.2656 0.2398 0.5033; 0.2323 0.5098 0.7490; 0.2662 0.7408 0.9973; 0.2660 0.7441 0.5017; 0.5164 0.0088 0.0034; 0.5179 0.0070 0.5035; 0.5013 0.2354 0.2589; 0.4848 0.2401 0.7515; 0.5141 0.5112 0.9961; 0.5139 0.5133 0.4969; 0.4824 0.7439 0.2479; 0.4829 0.7405 0.7494; 0.7396 0.0076 0.2503; 0.7335 0.0089 0.7518; 0.7665 0.2423 0.9999; 0.7688 0.2418 0.5021; 0.7306 0.5129 0.2489; 0.7311 0.5095 0.7477; 0.7675 0.7373 0.9956; 0.7666 0.7413 0.4996", "O": "0.1402 0.1563 0.1277; 0.1209 0.1541 0.3751; 0.1279 0.1479 0.6228; 0.1228 0.1502 0.8661; 0.0674 0.4081 0.1774; 0.1804 0.4128 0.4507; 0.0614 0.4153 0.6895; 0.1890 0.4142 0.9393; 0.1251 0.6581 0.1217; 0.1178 0.6509 0.3784; 0.1305 0.6479 0.6253; 0.1191 0.6440 0.8728; 0.0676 0.9179 0.2047; 0.1897 0.9201 0.4380; 0.0640 0.9108 0.6789; 0.1897 0.9075 0.9217; 0.3819 0.1380 0.1281; 0.3746 0.1073 0.3763; 0.3821 0.1051 0.6250; 0.3703 0.0970 0.8736; 0.4185 0.3526 0.4070; 0.3142 0.3358 0.6847; 0.4303 0.3390 0.9316; 0.3826 0.6078 0.1217; 0.3735 0.6164 0.3799; 0.3792 0.6020 0.6253; 0.3688 0.6038 0.8726; 0.3202 0.8514 0.1723; 0.4344 0.8444 0.4286; 0.3175 0.8383 0.6795; 0.4394 0.8369 0.9316; 0.6358 0.1457 0.1277; 0.6241 0.1447 0.3803; 0.6319 0.1478 0.6279; 0.6155 0.1466 0.8789; 0.5499 0.4120 0.1776; 0.6752 0.4068 0.4255; 0.5630 0.4102 0.6759; 0.6809 0.4109 0.9285; 0.6294 0.6477 0.1240; 0.6188 0.6490 0.3735; 0.6280 0.6469 0.6223; 0.6199 0.6475 0.8721; 0.5654 0.9180 0.1858; 0.6860 0.9118 0.4318; 0.5648 0.9122 0.6824; 0.6837 0.9138 0.9354; 0.8782 0.1120 0.1317; 0.8701 0.1041 0.3777; 0.8806 0.1025 0.6248; 0.8621 0.1100 0.8716; 0.8102 0.3431 0.1826; 0.9316 0.3418 0.4307; 0.8142 0.3400 0.6791; 0.9365 0.3369 0.9343; 0.8785 0.6024 0.1238; 0.8666 0.6032 0.3730; 0.8778 0.6032 0.6242; 0.8678 0.5950 0.8726; 0.8194 0.8412 0.1742; 0.9347 0.8374 0.4337; 0.8123 0.8375 0.6807; 0.9295 0.8278 0.9220"}}, "notes_on_the_results": {"doubts": ["In LDA, the Pbcn phase relaxed to a structure nearer to the polar phase. It ended 0.09 Å rms from the pure polar phase, with 0 atoms over 0.7 Å from its sites, and 5% of the way to another variant of it."]}, "run_times": ["one phase's search with PET-MAD, and its r²SCAN+rVV10 relaxations in our DFT code, 5 runs (95 atoms): 661 to 1,658 s each on 4 vCPUs (AMD EPYC).", "one phase's search with PET-MAD, and its r²SCAN+rVV10 relaxations in our DFT code, 5 runs (95 atoms): 1,033 to 1,772 s each on 8 vCPUs (AMD EPYC).", "tighter r²SCAN+rVV10 relaxations of the phases in our DFT code, 7 runs (95 atoms): 57 to 303 s each on 8 vCPUs (AMD EPYC 9755, Intel Xeon, Intel Xeon 6975P-C).", "one phase's r²SCAN+rVV10 relaxations in our DFT code as a clamped film, with starts and steps from PET-MAD, 6 runs (95 atoms): 183 to 732 s each on 8 vCPUs (AMD EPYC 9755, Intel Xeon, Intel Xeon 6975P-C).", "r²SCAN+rVV10 single points in our DFT code, with a search for lower electronic states and Bader charges (95 atoms): 2,803 s on 8 vCPUs (AMD EPYC 9755).", "the phases, bands and saddle relaxed again in r²SCAN, in our DFT code, with steps from PET-MAD (95 atoms): 3,238 s on 8 vCPUs (Intel Xeon 6975P-C).", "tighter r²SCAN relaxations of the phases in our DFT code (95 atoms): 372 s on 8 vCPUs (AMD EPYC 9755).", "r²SCAN single points in our DFT code, with a search for lower electronic states (95 atoms): 1,000 s on 8 vCPUs (AMD EPYC 9755).", "the phases, bands and saddle relaxed again in PBEsol, in our DFT code, with steps from PET-MAD (95 atoms): 1,947 s on 8 vCPUs (AMD EPYC 9755).", "tighter PBEsol relaxations of the phases in our DFT code (95 atoms): 332 s on 8 vCPUs (AMD EPYC 9755).", "PBEsol single points in our DFT code, with a search for lower electronic states (95 atoms): 294 s on 8 vCPUs (AMD EPYC 9755).", "the phases, bands and saddle relaxed again in LDA, in our DFT code, with steps from PET-MAD (95 atoms): 1,959 s on 8 vCPUs (AMD EPYC 9755).", "tighter LDA relaxations of the phases in our DFT code (95 atoms): 239 s on 8 vCPUs (AMD EPYC 9755).", "LDA single points in our DFT code, with a search for lower electronic states (95 atoms): 285 s on 8 vCPUs (AMD EPYC 9755).", "HSE06 single points in our DFT code, with a search for lower electronic states (95 atoms): 87 s on one H100."]}